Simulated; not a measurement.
{"formula": "Ca2Ni16In", "space_group": "R3m", "property": "magnetocrystalline anisotropy and orbital moments", "method": {"name": "r²SCAN with spin–orbit coupling, in the projected form, by second variation, summed by tetrahedra, without the spins' canting", "program": "dft", "known_error": "On 20 ferromagnetic metals in our tests, given their measured structures and orders, it had the measured easy direction for 16 and the anisotropy constant within a factor of two for 10, but another order can reverse its sign. r²SCAN has no unique form for spins that can tilt. On 60 random magnets with small cells, in the DFT code but with smearing, older PAW data and coarser k-meshes, the spin–orbit part in its multicollinear form, which we trust less, differed from the projected form's by a median of 21%, and had the other sign for 6."}, "notes": ["The anisotropy field is 2K/M, the magnetic hardness is √(K/μ₀M²), and the bound on the energy product is for a coercivity as large as that field.", "The anisotropy is for 0 K, and includes the dipolar energy. We haven't tested the orbital moments against measurements.", "An element's sites are numbered as they come in the structure.", "The remaining notes are on the crystal's structure and ground state.", "r²SCAN can give a metal moments that are too large, or that the real one lacks, and can choose the wrong order."], "values": {"anisotropy_constant_MJ_per_m3": 0.8, "anisotropy_energy_meV_per_magnetic_atom": 0.075, "easy_axis": "c", "direction_is_clear_of_the_k_point_error": true, "anisotropy_field_T": 5.0, "magnetic_hardness_parameter": 2.51, "bound_on_the_energy_product_kJ_per_m3": 32, "spin_magnetisation_T": 0.4, "orbital_moments_μB": {"spins along c": {"Ca1": -0.002, "Ca2": -0.002, "Ni1": 0.057, "Ni2": 0.041, "Ni3": 0.044, "Ni4": 0.042, "Ni5": 0.054}, "spins along a": {"Ca1": -0.001, "Ca2": -0.001, "Ni1": 0.038, "Ni2": 0.036, "Ni3": 0.048, "Ni4": 0.04, "Ni5": 0.05}}}, "structure": {"cell": {"a": 8.344, "c": 12.058}, "sites": [["Ca", "3a", 0, 0, 0], ["Ca", "3a", 0, 0, 0.3041], ["Ni", "3a", 0, 0, 0.5399], ["Ni", "9b", 0.1624, 0.8376, 0.4811], ["Ni", "9b", 0.1684, 0.8316, 0.137], ["Ni", "9b", 0.1679, 0.8321, 0.8264], ["Ni", "18c", -0.0003, 0.2976, 0.6469], ["In", "3a", 0, 0, 0.7444]], "relaxed_in": "r²SCAN", "starting_structure": "a calculated one from the Alexandria database"}, "ground_state": {"method": "r²SCAN", "program": "dft", "energy_above_hull_meV_per_atom": 40, "magnetic_order": "ferromagnetic"}, "notes_on_the_results": {"notes": ["Spin–orbit coupling is added to the collinear state by second variation. In r²SCAN the spin moments within atomic spheres are Ca1 −0.06, Ca2 −0.05, Ni1 0.50, Ni2 0.57, Ni3 0.64, Ni4 0.56, Ni5 0.64 μB.", "The easy axis is c. Spins at right angles to it, along a, cost 0.075 meV per magnetic atom more, so K = 0.80 MJ/m³, to within about 0.03 from the k-points and how they are summed.", "In meV per magnetic atom, the energy along a less that along c is made of +0.069 from spin–orbit coupling in second variation with smearing, +0.005 from removing the smearing and +0.001 from the dipolar fields between the atoms (without a sample's shape). Half the change in each element's spin–orbit energy is Ca +0.000, Ni +0.067, In +0.001. That splits what two elements cause together equally between them, and would add up to the first part if second order were exact.", "Orbital moments are means over a site's atoms, projected on orthogonalised (Löwdin) atomic orbitals, in second variation, and positive where parallel to the atom's spin.", "The dipolar part is summed over the spin density of the run without spin–orbit coupling. It leaves out each atom's field on itself, taking an atom to be all the points that lie nearest to it.", "In its projected form, r²SCAN sees the spin density only along the direction that is being tested, so a tilt of the spins away from that direction has no exchange field. Symmetry lets the spins cant when they lie along some of these directions. The projected form leaves out the energy of that canting, which can exceed the whole anisotropy, and reverse its sign.", "The finest k-mesh has 4,725 points. The directions' energies are summed on it by tetrahedra, which have no smearing but converge more slowly with the k-mesh. The density, the spin and orbital moments and the elements' shares have a Gaussian smearing of 0.1 eV. The PAW data and the cutoff, of 528 eV, are the defaults of the DFT code."]}, "run_times": {"this_property": ["r²SCAN single point (19 atoms, 175 k-points, spin-polarised): 56 s on 8 vCPUs (Intel Xeon).", "NumPy and SciPy, dipolar sum over the spin density: 11 s on 8 vCPUs (Intel Xeon).", "r²SCAN single point with force-theorem magnetic anisotropy, continued from the converged state, 2 runs (19 atoms, 175 k-points, spin-polarised): 14 min (1,400-point k-mesh for the non-self-consistent bands) and 32 min (4,725-point k-mesh for the non-self-consistent bands) on 8 vCPUs (Intel Xeon).", "Together these used 6.2 vCPU-hours."]}}